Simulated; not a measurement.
{"formula": "Bi3SbTe6", "space_group": "R-3m", "property": "point defect", "of": {"defect": "Se on Te's site", "site": ["Te", "3a", 0, 0, 0]}, "method": {"name": "r²SCAN+rVV10 supercell at one k-point, searched from several starting structures in PBEsol, corrected for its size, and set against HSE06's band edges, with the energies of the states that are stable or nearly so from a larger supercell of 120 atoms", "program": "VASP 6.6.1, with our DFT code for the band edges and the permittivity, and pydefect 0.10.1 for the correction", "known_error": "This sort of defect wasn't checked systematically, but donors' levels deeper than 0.1 eV were 0.4 eV from measured ones on average, and anion vacancies' 0.6 eV; formation energies were 0.5 eV off for Schottky and Frenkel pairs, nearly all in halides, and a like calculation of neutral oxygen vacancies was 0.8 eV off; those tests had no larger supercell."}, "notes": ["The remaining notes are on the crystal's structure and ground state.", "The ground state's band edges weren't searched for again with spin–orbit coupling, so its gap with that may be too wide. The ground state's two gaps alone don't show whether spin–orbit coupling has inverted the bands.", "Without spin–orbit coupling, the gap in r²SCAN+rVV10 of a compound of Pb, Bi or Po can be far wider than the real one, as it is in PbTe and Bi₂Te₃.", "With spin–orbit coupling a gap in r²SCAN+rVV10 is usually too narrow, unless the bands are inverted, so it needn't be nearer the real one than the gap without."], "caution": "Some of these results are doubtful; see the notes after them.", "values": {"host_band_gap_eV": 0.71, "stable_charges": [0], "transition_levels": [], "formation_energy_with_fermi_level_at_valence_band_top_eV": {"0": 0.11, "-2": 2.31}, "formation_energy_with_fermi_level_in_mid_gap_eV": 0.11, "growth_for_these_energies": {"favours_the_defect": "most", "chemical_potentials_from_elements_at_0_K_eV": {"Se": -0.36, "Te": 0.0}, "in_equilibrium_with": ["solid BiSb₃Te₆ from the Materials Project", "solid Bi₂Te₂Se from the Materials Project"]}}, "structure": {"cell": {"a": 8.737, "c": 31.327}, "sites": [["Bi", "18h", 0.1659, 0.8341, 0.7316], ["Sb", "6c", 0, 0, 0.3972], ["Te", "3a", 0, 0, 0], ["Te", "6c", 0, 0, 0.2126], ["Te", "9e", 0.5, 0, 0], ["Te", "18h", 0.162, 0.838, 0.5481]], "relaxed_in": "r²SCAN+rVV10", "starting_structure": "an ordered model of a disordered alloy, made by putting other elements into a structure from the Materials Project or the Crystallography Open Database and relaxing it with the learned potential PET-OMat"}, "ground_state": {"method": "r²SCAN+rVV10", "program": "our DFT code", "energy_above_hull_meV_per_atom": 0, "magnetic_order": "none"}, "notes_on_the_results": {"notes": ["Charges from +2 to −2 were calculated, in a supercell of 60 atoms whose images lie 11.6 Å apart. There, at one mean-value k-point, away from Γ, VASP relaxed 75 defect structures with PBEsol, and then, with r²SCAN+rVV10, the best at each charge that the defect held. A relaxation stops, often at its first step in the second functional, once it is predicted to gain under 4 meV more in the first or 8 meV in the second, and that gain is counted. One that runs out of steps may have up to 50 meV left. The size correction (after Kumagai and Oba) uses a static permittivity of 25 to 124 by axis. Each of three sites of Te had its own search through the charges. The numbers here are for the site Te1, on which the defect costs least in r²SCAN+rVV10, to within 0.1 eV, in mid-gap. Of the four sites that Te has, only three were calculated.", "Aligned by the mean electrostatic potential, HSE06's valence-band top lies 0.14 eV below r²SCAN+rVV10's, and its conduction-band bottom 0.03 eV above r²SCAN+rVV10's, whose gap is 0.55 eV with the supercell's settings. These values leave out spin–orbit coupling, which narrows the ground state's gap by 0.41 eV. Unless it is said below, a deep level stays put while those edges move, so its depth changes by that edge's shift.", "With r²SCAN+rVV10, VASP also relaxed the states that are stable or nearly so in a larger supercell, of 120 atoms whose images lie 16.9 Å apart, and corrected them likewise. That changed their energies by −0.02 eV at 0. The results include those changes, while the structures and any other state's energy are the first cell's. Counting from the valence-band top, the first cell alone gave no level in the gap.", "The defect is neutral at every Fermi level, with no level in the gap. No negative state was found to be stable in the gap (though the crossing (0/−2) lies only 0.39 eV inside the conduction band).", "At a charge of 0, it has 6 Bi at 3.15 to 3.18 Å, where Te had 6 Bi at 3.25 Å.", "The levels on the other sites are only for information, and are from r²SCAN+rVV10's energies in the first supercell, counted from HSE06's valence-band top. On Te3 it costs 0.05 eV more in mid-gap, and has no level in the gap. On Te2 it costs 0.10 eV more in mid-gap, and has no level in the gap.", "With the Fermi level at the valence-band top, the formation energy is 1.81 eV at a charge of +2. By these runs that charge is never stable, and in a larger cell the defect may not keep it.", "At a charge of −2, where it isn't stable, the last carriers may be the band's own, which only so small a cell holds near the defect. An electron that might trap itself beside it wasn't sought. Only the nearest neighbours are listed, so longer bonds may be left out. An element's sites are numbered in the order in which the structure lists them."]}, "run_times": {"this_property": ["Our DFT code, r²SCAN single point (20 atoms, 16 k-points): 9 s on 4 vCPUs (AMD EPYC).", "Our DFT code, r²SCAN single point (20 atoms, 108 k-points): 12 s on 16 vCPUs (AMD EPYC).", "Our DFT code, r²SCAN single point with band energies, 2 runs (20 atoms, 36 k-points): 12 s (bands at 14 k-points) and 15 s (bands at 39 k-points) on 16 vCPUs (AMD EPYC).", "Our DFT code, r²SCAN single point with band energies (20 atoms, 36 k-points, bands at 4 k-points): 22 s on 4 vCPUs (AMD EPYC).", "Our DFT code, HSE06 single point with band energies (20 atoms, 25 k-points, bands at 5 k-points): 4.0 min on 32 vCPUs (AMD EPYC).", "Our DFT code, r²SCAN DFPT Γ-point phonons, permittivity and Born charges with their ground state (20 atoms, 108 k-points, 108-point k-mesh for the density and further k-points of its own for the field's response): 15 min on 16 vCPUs (Intel Xeon).", "pydefect, finite-size charge corrections, 77 runs: 2 to 4 s each on 4 vCPUs, summing to 3.6 min.", "Its runs, timed or not, include those on the perfect crystal, and any on an element, but not those behind its hull of competing phases."]}}